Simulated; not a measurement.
{"formula": "Cs2Zn3Se4", "space_group": "Ibam", "property": "relaxed structure and formation energy", "method": {"name": "r²SCAN+rVV10", "program": "dft"}, "notes": ["A learned potential took the relaxation's first steps, and DFT finished it. No distortion of lower symmetry was looked for, except any that an order of spins or orbitals brings, so the crystal may be unstable against one.", "The hull is built from a list of measured and predicted phases of these elements, in the same method. Most of those were relaxed by a learned potential and then loosely by DFT, which in a few left the potential's cell as it was.", "A label such as Zn1 counts that element's sites, in the structure's order.", "The formation energy is relative to bcc Cs, hcp Zn and trigonal Se.", "Our list of phases has no other structure of this formula, so none was compared.", "The gap in r²SCAN+rVV10 is typically 20 to 30% too narrow, by our tests."], "values": {"formation_energy_eV_per_atom": -1.108, "energy_above_hull_meV_per_atom": 0, "cohesive_energy_eV_per_atom": 3.04, "band_gap_eV": 2.9, "gap_is_direct": true, "least_direct_gap_eV": 2.9, "density_g_per_cm3": 5.12, "volume_Å3_per_atom": 28.05, "magnetic_order": "none", "dimensions_of_bonding": 3, "is_polar": false, "nearest_neighbours_Å": {"Zn–Se": 2.45, "Cs–Se": 3.64}, "neighbours": {"Cs": "8 Se at 3.64 to 3.75 Å [CsSe₈ cube]", "Zn1": "4 Se at 2.48 Å [ZnSe₄ tetrahedron, angles 103 to 114°]", "Zn2": "4 Se (2 at 2.45 and 2 at 2.54 Å) and 2 Zn at 3.04 Å [ZnSe₄ tetrahedron, angles 99 to 125°]", "Se": "3 Zn (1 at 2.45, 1 at 2.48 and 1 at 2.54 Å) and 4 Cs at 3.64 to 3.75 Å"}, "shortest_distances_of_other_pairs_Å": {"Cs–Cs": 3.97}, "lowest_mixture_of_other_formulas": [{"formula": "Cs2ZnSe2", "space_group": "Ibam", "share_of_atoms": 0.556, "formation_energy_eV_per_atom": -1.257, "structure_is_by_analogy": true}, {"formula": "ZnSe", "space_group": "F-43m", "share_of_atoms": 0.444, "formation_energy_eV_per_atom": -0.828, "structure_is_from": "the Materials Project"}], "energy_above_that_mixture_meV_per_atom": -42}, "structure": {"cell": {"a": 6, "b": 11.759, "c": 14.313}, "sites": [["Cs", "8j", 0.2314, 0.3795, 0], ["Zn", "4a", 0, 0, 0.25], ["Zn", "8g", 0, 0.2714, 0.25], ["Se", "16k", 0.2237, 0.1318, 0.1528]], "relaxed_in": "r²SCAN+rVV10", "before_relaxation": {"source": "a guess, made by putting other elements into another crystal's structure, and relaxing or resizing it with learned potentials", "space_group": "Ibam", "cell": {"a": 6.052, "b": 11.841, "c": 14.479}, "sites": [["Cs", "8j", 0.2321, 0.3792, 0], ["Zn", "4a", 0, 0, 0.25], ["Zn", "8g", 0, 0.2722, 0.25], ["Se", "16k", 0.2223, 0.1323, 0.1542]]}}, "notes_on_the_results": {"notes": ["Through its 4 Se, Zn1 shares edges with 2 Zn, and corners with 4 Zn (Zn–Se–Zn 110°). Through its 4 Se, Zn2 shares edges with 3 Zn, and corners with 2 Zn (Zn–Se–Zn 110°). That count leaves out Cs.", "The relaxed crystal is itself among the listed phases, one built by analogy with a form of Cs₂Zn₃S₄.", "No moments survive from a start with parallel spins.", "The band gap is direct, at Γ."], "on_the_method": {"known_error": "On compounds with a large volume per atom in our tests, it missed measured formation enthalpies by 0.06 eV per atom and volumes by 1.7% on average. Its competing phases and elements may have used any of our builds. Put on one zero, their energies agreed within 0.13 meV per atom in nine of ten, but about one magnetic run in fifty ended in another state."}}, "run_times": {"relaxation_and_ground_state": ["The learned potential PET-MAD, first guess at the structure, which DFT may not use (18 atoms): 9 s on 4 vCPUs (AMD EPYC).", "r²SCAN+rVV10 single point (18 atoms, 24 k-points, spin-polarised): 53 s on 4 vCPUs (Intel Xeon).", "r²SCAN+rVV10 single point (18 atoms, 80 k-points): 17 s on 16 vCPUs (Intel Xeon).", "r²SCAN+rVV10 relaxation (18 atoms, 24 k-points, 5 steps): 13 s on 16 vCPUs (Intel Xeon).", "r²SCAN+rVV10 single point with band energies (18 atoms, 24 k-points, bands at 58 k-points): 38 s on 16 vCPUs (Intel Xeon).", "r²SCAN+rVV10 single point with band energies (18 atoms, 24 k-points, bands at 4 k-points): 33 s on 4 vCPUs (Intel Xeon).", "Together these used 24 vCPU-minutes."]}}